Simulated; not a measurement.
{"formula": "Mg14ZnMnO16", "space_group": "Pmmm", "property": "relaxed structure and formation energy", "method": {"name": "r²SCAN+U (U = 1.7 eV on Mn)", "program": "dft", "known_error": "On oxides and halides with a U in our tests, it missed measured formation enthalpies by 0.03 eV per atom and volumes by 1% on average. Its competing phases and elements may have used any of our builds. Put on one zero, their energies agreed within 0.13 meV per atom in nine of ten, but about one magnetic run in fifty ended in another state."}, "notes": ["A learned potential took the relaxation's first steps, and DFT finished it. No distortion of lower symmetry was looked for, except any that an order of spins or orbitals brings, so the crystal may be unstable against one.", "The hull is built from a list of measured and predicted phases of these elements, in the same method. Most of those were relaxed by a learned potential and then loosely by DFT, which in a few left the potential's cell as it was.", "The energies of the metals with a U, and of O₂, F₂ and Cl₂, each have a shift that is fitted to measured formation enthalpies.", "A label such as Mg1 counts that element's sites, in the structure's order.", "The formation energy is relative to hcp Mg, hcp Zn, Mn's fitted energy and O₂'s fitted energy.", "The relaxed crystal is itself among the listed phases, one from the Materials Project.", "In our tests on oxides of divalent Mn or Ni, the gap in r²SCAN with a U was mostly too narrow, by up to 1.8 eV.", "r²SCAN+U can choose the wrong magnetic order, or give one to a crystal that really has none."], "values": {"formation_energy_eV_per_atom": -2.883, "energy_above_hull_meV_per_atom": 13, "band_gap_eV": 3.04, "density_g_per_cm3": 3.93, "volume_Å3_per_atom": 9.45, "magnetic_order": "antiferromagnetic", "kind_of_order_is_decided_in_this_method": true, "net_moment_μB_per_formula_unit": 0.0, "dimensions_of_bonding": 3, "is_polar": false, "nearest_neighbours_Å": {"Mg–O": 2.05, "Zn–O": 2.07, "Mn–O": 2.11}, "neighbours": {"Mg1, Mg2, Mg3, Mg4, Mg5, Mg6 and Mg7": "6 O at 2.05 to 2.13 Å [MgO₆ octahedron]", "Zn": "6 O (2 at 2.07, 2 at 2.11 and 2 at 2.16 Å) [ZnO₆ octahedron]", "Mn": "6 O (2 at 2.11, 2 at 2.16 and 2 at 2.18 Å) [MnO₆ octahedron]", "O1, O3, O5 and O9": "6 Mg at 2.10 to 2.12 Å", "O2": "4 Mg (2 at 2.09 and 2 at 2.12 Å) and 2 Zn at 2.11 Å", "O4": "2 Mn at 2.11 Å and 4 Mg at 2.13 Å", "O6": "1 Zn at 2.07 Å, 4 Mg (2 at 2.11 and 2 at 2.13 Å) and 1 Mn at 2.16 Å", "O7": "5 Mg (1 at 2.07, 2 at 2.10 and 2 at 2.11 Å) and 1 Zn at 2.16 Å", "O8": "5 Mg (1 at 2.05, 2 at 2.11 and 2 at 2.12 Å) and 1 Mn at 2.18 Å"}, "shortest_distances_of_other_pairs_Å": {"Mg–Zn": 2.97, "Mg–Mg": 2.97, "Mg–Mn": 3.0}, "lowest_mixture_of_other_formulas": [{"formula": "MgO", "space_group": "Fm-3m", "share_of_atoms": 0.875, "formation_energy_eV_per_atom": -3.047, "structure_is_from": "the Materials Project"}, {"formula": "MnO", "space_group": "Fm-3m", "share_of_atoms": 0.062, "formation_energy_eV_per_atom": -1.97, "structure_is_from": "the Materials Project"}, {"formula": "ZnO", "space_group": "P6_3mc", "share_of_atoms": 0.062, "formation_energy_eV_per_atom": -1.71, "structure_is_from": "the Materials Project"}], "energy_above_that_mixture_meV_per_atom": 13}, "structure": {"cell": {"a": 4.229, "b": 8.45, "c": 8.464}, "sites": [["Mg", "1a", 0, 0, 0], ["Mg", "1e", 0, 0.5, 0], ["Mg", "2o", 0.5, 0.2497, 0], ["Mg", "2p", 0.5, 0.2475, 0.5], ["Mg", "2s", 0.5, 0, 0.2498], ["Mg", "2t", 0.5, 0.5, 0.2479], ["Mg", "4u", 0, 0.2487, 0.2488], ["Zn", "1c", 0, 0, 0.5], ["Mn", "1g", 0, 0.5, 0.5], ["O", "1b", 0.5, 0, 0], ["O", "1d", 0.5, 0, 0.5], ["O", "1f", 0.5, 0.5, 0], ["O", "1h", 0.5, 0.5, 0.5], ["O", "2m", 0, 0.2494, 0], ["O", "2n", 0, 0.2448, 0.5], ["O", "2q", 0, 0, 0.245], ["O", "2r", 0, 0.5, 0.2426], ["O", "4v", 0.5, 0.25, 0.2508]], "relaxed_in": "r²SCAN+U (U = 1.7 eV on Mn)", "before_relaxation": {"source": "a calculated one from the Materials Project", "space_group": "Pmmm", "cell": {"a": 4.285, "b": 8.547, "c": 8.572}, "sites": [["Mg", "1a", 0, 0, 0], ["Mg", "1e", 0, 0.5, 0], ["Mg", "2o", 0.5, 0.2502, 0], ["Mg", "2p", 0.5, 0.2472, 0.5], ["Mg", "2s", 0.5, 0, 0.2497], ["Mg", "2t", 0.5, 0.5, 0.2481], ["Mg", "4u", 0, 0.2486, 0.249], ["Zn", "1c", 0, 0, 0.5], ["Mn", "1g", 0, 0.5, 0.5], ["O", "1b", 0.5, 0, 0], ["O", "1d", 0.5, 0, 0.5], ["O", "1f", 0.5, 0.5, 0], ["O", "1h", 0.5, 0.5, 0.5], ["O", "2m", 0, 0.2498, 0], ["O", "2n", 0, 0.2452, 0.5], ["O", "2q", 0, 0, 0.2443], ["O", "2r", 0, 0.5, 0.2423], ["O", "4v", 0.5, 0.25, 0.2512]]}}, "notes_on_the_results": {"notes": ["Through its 6 O, each Mg shares edges with 8 to 12 Mg, 0 to 2 Zn and 0 to 2 Mn, and corners with 4 to 6 Mg (Mg–O–Mg 177 to 180°), 0 to 2 Zn and 0 to 2 Mn. Through its 6 O, Zn shares edges with 12 Mg, and corners with 2 Mg, 2 Zn (Zn–O–Zn 180°) and 2 Mn. Through its 6 O, Mn shares edges with 12 Mg, and corners with 2 Mg, 2 Zn and 2 Mn (Mn–O–Mn 180°).", "Another structure of this formula, one from the Materials Project in space group P4/mmm, lies 1 meV per atom above the crystal, which counts as a tie, and has nearly the same volume.", "Occupations of the d shells' natural orbitals, out of 1 for each spin, with U = 1.7 eV on Mn: Mn, majority 1.00 × 3, 0.99 × 2 and minority 0.12, 0.10, 0.04 × 3.", "Whether the band gap is direct is left open, since the calculated cell, of 64 atoms, is nearly 32 copies of a smaller one, whose bands it folds together."]}, "run_times": {"relaxation_and_ground_state": ["The learned potential PET-OMat, first guess at the structure, which DFT may not use (32 atoms): 13 s on 4 vCPUs (AMD EPYC).", "r²SCAN+U single point, 2 runs (32 atoms, 32 k-points, spin-polarised): 21 s (light settings) and 30 s on 4 vCPUs (AMD EPYC).", "r²SCAN+U single point, 11 runs (spin-polarised): from 9 s (32 atoms, 54 k-points, light settings) to 36 s (64 atoms, 96 k-points) on 16 vCPUs (AMD EPYC), summing to 2.7 min.", "r²SCAN+U relaxation (32 atoms, 32 k-points, spin-polarised, 5 steps): 16 s on 16 vCPUs (AMD EPYC).", "r²SCAN+U single point with band energies, 2 runs (64 atoms, 96 k-points, spin-polarised): 57 s (bands at 15 k-points) and 83 s (bands at 43 k-points) on 16 vCPUs (AMD EPYC).", "Together these used 89 vCPU-minutes."]}}